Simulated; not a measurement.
{"formula": "K3Tm2YSe6", "space_group": "C2/m", "property": "band gap", "method": {"name": "HSE06, without phonons or spin–orbit coupling", "program": "our DFT code", "known_error": "In our tests on six semiconductors with 4f electrons in the core, HSE06's gap was narrower than the measured one, mostly an edge of absorption, by 0.35 eV on average and by up to 0.6."}, "notes": ["HSE06's band edges were sought on its k-mesh, at points where the ground state's bands lie at or near their edges, and where its own levels pointed to a narrower gap. So a place that symmetry doesn't fix is usually taken from those bands, and is only rough.", "Real 4f levels can lie within the gap, and absorb light below it.", "Coordinates of k are in the reciprocal axes of the conventional cell.", "The remaining notes are on the crystal's structure and ground state.", "Tm is calculated as trivalent, with its 4f electrons held in the core, so their moment and levels are left out. Its PAW file is pslibrary's, regenerated with an added f projector that was set by agreement with VASP.", "Tm's empty 4f level may really lie below the conduction band, and narrow the gap."], "structure": {"cell": {"a": 7.16, "b": 12.403, "c": 7.916, "beta": 107.55}, "sites": [["K", "2a", 0, 0, 0], ["K", "4g", 0, 0.3342, 0], ["Tm", "4h", 0, 0.1668, 0.5], ["Y", "2d", 0, 0.5, 0.5], ["Se", "4i", 0.2314, 0, 0.7057], ["Se", "8j", 0.2372, 0.3314, 0.706]], "relaxed_in": "r²SCAN+rVV10", "starting_structure": "a calculated one from the Alexandria database"}, "values": {"band_gap_eV": 2.76, "gap_type": "indirect", "valence_top_at": "Γ", "conduction_bottom_at": "zone-boundary point k = (0.5, 0.5, −0.5)", "least_direct_gap_eV": 3.33, "least_direct_gap_at": "near k = (0, 0.85, 0)"}, "ground_state": {"method": "r²SCAN+rVV10", "program": "our DFT code", "energy_above_hull_meV_per_atom": 1, "band_gap_eV": 2.29, "magnetic_order_without_4f_moments": "none"}, "run_times": {"this_property": ["Our DFT code, HSE06 single point with band energies (12 atoms, 30 k-points, bands at 6 k-points): 2.2 min on 16 vCPUs (AMD EPYC)."]}}